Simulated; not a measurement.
{"formula": "LaInBr", "space_group": "R-3m", "property": "relaxed structure and formation energy", "method": {"name": "r²SCAN+rVV10", "program": "dft", "known_error": "On layered crystals in our tests, it missed measured formation enthalpies by 0.08 eV per atom and volumes by 1.9% on average. Its competing phases and elements may have used any of our builds. Put on one zero, their energies agreed within 0.13 meV per atom in nine of ten, but about one magnetic run in fifty ended in another state."}, "notes": ["The hull is built from a list of measured and predicted phases of these elements, in the same method. Most of those were relaxed by a learned potential and then loosely by DFT, which in a few left the potential's cell as it was.", "The formation energy is relative to double hcp La, fcc In and solid Br₂.", "Our list of phases has no other structure of this formula, so none was compared."], "caution": "Some of these results are doubtful; see the notes after them.", "values": {"formation_energy_eV_per_atom": -1.39, "energy_above_hull_meV_per_atom": 51, "cohesive_energy_eV_per_atom": 4.18, "band_gap_eV": 0.18, "gap_is_direct": false, "least_direct_gap_eV": 0.88, "density_g_per_cm3": 5.75, "volume_Å3_per_atom": 32.12, "magnetic_order": "none", "dimensions_of_bonding": 2, "is_polar": false, "nearest_neighbours_Å": {"In–In": 2.81, "La–Br": 3.12}, "neighbours": {"La": "3 Br at 3.12 Å and 3 In at 3.23 Å", "In": "3 In at 2.81 Å and 3 La at 3.23 Å", "Br": "3 La at 3.12 Å [BrLa₃ trigonal pyramid]"}, "lowest_mixture_of_other_formulas": [{"formula": "La3In4Br", "space_group": "I4/mcm", "share_of_atoms": 0.667, "formation_energy_eV_per_atom": -1.011, "structure_is_by_analogy": true}, {"formula": "LaBr3", "space_group": "P6_3/m", "share_of_atoms": 0.333, "formation_energy_eV_per_atom": -2.301, "structure_is_from": "the Materials Project"}], "energy_above_that_mixture_meV_per_atom": 51}, "structure": {"cell": {"a": 4.613, "c": 31.374}, "sites": [["La", "6c", 0, 0, 0.0726], ["In", "6c", 0, 0, 0.3478], ["Br", "6c", 0, 0, 0.209]], "relaxed_in": "r²SCAN+rVV10", "before_relaxation": {"source": "a calculated one from the Alexandria database", "space_group": "R-3m", "cell": {"a": 4.643, "c": 33.154}, "sites": [["La", "6c", 0, 0, 0.069], ["In", "6c", 0, 0, 0.3476], ["Br", "6c", 0, 0, 0.215]]}}, "notes_on_the_results": {"notes": ["DFT reaches this structure both by itself and after a learned potential has taken the relaxation's first steps. No distortion of lower symmetry was looked for, except any that an order of spins or orbitals brings, so the crystal may be unstable against one.", "With a gap as narrow as this crystal's, r²SCAN+rVV10 can put the wrong valley lowest, as it does in Ge.", "Through its 3 Br, La shares corners with 6 La (La–Br–La 95°). That count leaves out In.", "The strongest bonds, judged by their lengths, form layers, and the shortest contact between those is Br–Br at 3.76 Å.", "No moments survive from a start with parallel spins.", "The band gap is indirect, from the zone-boundary point k = (0, 0, 1.5) to the zone-boundary point k = (0, 0.5, 1). The least direct gap lies at the zone-boundary point k = (0, 0.5, 1). Here k is in the reciprocal axes of the conventional cell.", "In r²SCAN+rVV10, a gap as narrow as this crystal's is often half the real one, or less."]}, "run_times": {"relaxation_and_ground_state": ["The learned potential PET-MAD, first guess at the structure, which DFT may not use (6 atoms): 7 s on 4 vCPUs (AMD EPYC).", "r²SCAN+rVV10 single point, 6 runs (6 atoms): from 3 s (100 k-points, light settings) to 15 s (256 k-points) on 4 vCPUs, summing to 41 s.", "r²SCAN+rVV10 relaxation, 3 runs (6 atoms): from 5 s (50 k-points, 3 steps) to 8 s (100 k-points, 7 steps) on 4 vCPUs (AMD EPYC), summing to 19 s.", "r²SCAN+rVV10 relaxation (6 atoms, 256 k-points, 2 steps): 3 s on 16 vCPUs (AMD EPYC).", "r²SCAN+rVV10 single point with band energies, 4 runs (6 atoms, 121 k-points): from 4 s (bands at 12 k-points) to 7 s (bands at 94 k-points) on 4 vCPUs (AMD EPYC), summing to 21 s.", "Together these used 6.7 vCPU-minutes."]}}